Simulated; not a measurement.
{"formula": "Nb6FePd", "space_group": "I4/mmm", "property": "orbital make-up of the electronic states", "method": {"name": "r²SCAN, with Löwdin's projections of the states", "program": "our DFT code", "known_error": "In our tests on 61 crystals, our DFT code and VASP agreed within 0.05 eV on a centre and 1 point on a share nine times in ten, but another choice of orbitals often changes a share by 10 to 60% of itself, and typically moves a centre by 0.1 eV, or by 0.3 for an early metal's d and 0.7 for a metal's p."}, "notes": ["Our DFT code projects the states on free atoms' orbitals, made orthogonal by Löwdin's method, and our own script averages over energy, so counts and shares are approximate.", "A shell's centre is the mean energy of the middle 80% of its filled states, over all its element's atoms, and its marks are the means around their 10% and 90% points. Its count includes its share of the bonds, so a formally empty shell has one too.", "Energies are from the Fermi level, and states are counted down to −12 eV, or −17 for Nb 4d. A shell may have gaps between its marks, so its centre is a mean and needn't be a level. Weight in a distant band can pull a mark far out, and the centre too.", "Densities of states are of both spins, and are converged to about 5%, except beside narrow peaks and in dips. Those at the Fermi level are averaged over about 0.1 eV, so beside a steep edge they take in its tail.", "The rest of the states lies in shells that aren't named, such as most elements' outer s, or in no orbital, as between the atoms. Most metals' empty p shells aren't projected on, so their neighbours' counts and shares take in part of that weight.", "The remaining notes are on the crystal's structure and ground state.", "r²SCAN puts the magnetic metals Cr, Fe and Co too low in energy beside many of their compounds, so one that has been made can seem unstable, most of all where that element is among its competing phases.", "r²SCAN can give a metal moments that are too large, or that the real one lacks, and can choose the wrong order."], "values": {"filled_shells": {"Nb 4d": {"electrons_per_atom": 4.2, "centre_eV": -2.0, "lower_mark_eV": -4.1, "upper_mark_eV": -0.5}, "Fe 3d": {"electrons_per_atom": 6.7, "centre_eV": -2.43, "lower_mark_eV": -3.8, "upper_mark_eV": -0.6}, "Pd 4d": {"electrons_per_atom": 9.1, "centre_eV": -4.06, "lower_mark_eV": -4.7, "upper_mark_eV": -1.9}}, "states_at_the_fermi_level_per_eV_per_atom": 1.01, "mean_states_per_eV_per_atom_in_ranges_from_the_fermi_level": {"−1.5 to 0 eV": 1.18, "−0.3 to 0 eV": 0.94, "0 to 0.3 eV": 1.01, "0 to 1.5 eV": 0.83}, "shares_at_the_fermi_level_percent": {"Nb 4d": 69, "Fe 3d": 11, "Pd 4d": 6, "the rest": 13}, "states_at_the_fermi_level_per_eV_per_atom_of_its_element": {"Nb 4d": 0.93, "Fe 3d": 0.87, "Pd 4d": 0.51}}, "structure": {"cell": {"a": 4.656, "c": 12.51}, "sites": [["Nb", "4e", 0, 0, 0.2466], ["Nb", "8g", 0, 0.5, 0.1233], ["Fe", "2a", 0, 0, 0], ["Pd", "2b", 0, 0, 0.5]], "relaxed_in": "r²SCAN", "starting_structure": "a calculated one from the Alexandria database"}, "ground_state": {"method": "r²SCAN", "program": "our DFT code", "energy_above_hull_meV_per_atom": 102, "magnetic_order": "antiferromagnetic"}, "notes_on_the_results": {"notes": ["Within 1.5 eV of the Fermi level the density of states, per eV and atom and averaged over about 0.1 eV, is highest (1.50) at −1.10 eV. Within 1.5 eV of the Fermi level it is lowest (0.48) at +0.85 eV."]}, "run_times": {"this_property": ["Our DFT code, r²SCAN single point with density of states (16 atoms, 192 k-points, 1,176-point k-mesh for the density of states, spin-polarised): 82 s on 16 vCPUs (Intel Xeon)."]}}